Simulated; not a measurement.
{"formula": "Ag2CrO4", "space_group": "Pnma", "property": "Bader charges", "method": {"name": "r²SCAN, with Bader's analysis of the density", "program": "our DFT code", "known_error": "In our tests on over 100 crystals, our DFT code's and VASP's mean charges of an element differed by 0.01 e in the median, and by about 0.3 e at most, in perchlorates, where our DFT code's match a calculation with all the electrons."}, "notes": ["Sites are numbered by element in the order of the structure's list, and are given only where an element's atoms differ by 0.05 e or more.", "A Bader charge is not an oxidation state: in a salt it's usually smaller, and in an alloy it also counts how the atoms share the space.", "Our own script averages the atoms' charges, and gives any maximum of the density on a bond between two like atoms of a non-metal or metalloid to those atoms.", "The remaining notes are on the crystal's structure and ground state.", "The gap in r²SCAN is typically 20 to 30% too narrow, by our tests."], "values": {"mean_charges_e": {"Ag": 0.81, "Cr": 2.14, "O": -0.94}, "charges_of_unlike_sites_e": {"Ag1": 0.84, "Ag2": 0.77}, "mean_basin_volumes_Å3": {"Ag": 17.7, "Cr": 7.1, "O": 13.3}}, "structure": {"cell": {"a": 10.028, "b": 6.942, "c": 5.51}, "sites": [["Ag", "4a", 0, 0, 0], ["Ag", "4c", 0.1355, 0.25, 0.5086], ["Cr", "4c", 0.3176, 0.25, 0.0223], ["O", "4c", 0.1534, 0.25, 0.0782], ["O", "4c", 0.3496, 0.25, 0.729], ["O", "8d", 0.1152, 0.5566, 0.6482]], "relaxed_in": "r²SCAN", "starting_structure": "a measured one from the Crystallography Open Database"}, "ground_state": {"method": "r²SCAN", "program": "our DFT code", "energy_above_hull_meV_per_atom": 0, "magnetic_order": "none"}, "run_times": {"this_property": ["Our DFT code, r²SCAN single point with Bader charges (28 atoms, 108 k-points): 17 s on 16 vCPUs (AMD EPYC)."]}}